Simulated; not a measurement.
{"formula": "LaTl5Po4", "space_group": "C2/m", "property": "orbital make-up of the electronic states", "method": {"name": "r²SCAN+rVV10, with Löwdin's projections of the states", "program": "our DFT code", "known_error": "In our tests on 61 crystals, our DFT code and VASP agreed within 0.05 eV on a centre and 1 point on a share nine times in ten, but another choice of orbitals often changes a share by 10 to 60% of itself, and typically moves a centre by 0.1 eV, or by 0.3 for an early metal's d and 0.7 for a metal's p."}, "notes": ["Our DFT code projects the states on free atoms' orbitals, made orthogonal by Löwdin's method, and our own script averages over energy, so counts and shares are approximate.", "A shell's centre is the mean energy of the middle 80% of its filled states, over all its element's atoms, and its marks are the means around their 10% and 90% points. Its count includes its share of the bonds, so a formally empty shell has one too.", "Energies are from the valence-band top, and states are counted down to −12 eV, or −17 for La 5d, Tl 6s, Tl 6p and Po 6p. A shell may have gaps between its marks, so its centre is a mean and needn't be a level. Weight in a distant band can pull a mark far out, and the centre too.", "The shares of the highest filled and the lowest empty state are means over any states that are degenerate with them. Those within 0.3 eV can differ, since a flatter band nearby can outweigh that state.", "The rest of the states lies in shells that aren't named, such as most elements' outer s, or in no orbital, as between the atoms. Most metals' empty p shells aren't projected on, so their neighbours' counts and shares take in part of that weight.", "The d shell of La is wide enough to take in part of the neighbours' states, so its weight in the filled states can be too high.", "The f shell of La is empty in the free atom, so its count is mixed in from other states, and its weight in the filled states depends much on the projection.", "These states are calculated without spin–orbit coupling, which would split Po 6p and Tl 6p, and could mix or swap the make-up of the band edges.", "The remaining notes are on the crystal's structure and ground state.", "Nearly all the compounds of Po from which the hull is built are copies of like elements' compounds, so a missing competing phase is likelier than usual.", "The ground state's two gaps alone don't show whether spin–orbit coupling has inverted the bands.", "Without spin–orbit coupling, the gap in r²SCAN+rVV10 of a compound of Pb, Bi or Po can be far wider than the real one, as it is in PbTe and Bi₂Te₃.", "With spin–orbit coupling a gap in r²SCAN+rVV10 is usually too narrow, unless the bands are inverted, so it needn't be nearer the real one than the gap without."], "values": {"filled_shells": {"La 5d": {"electrons_per_atom": 1.8, "centre_eV": -2.24, "lower_mark_eV": -8.8, "upper_mark_eV": -0.9}, "La 4f": {"electrons_per_atom": 0.2, "centre_eV": -1.04, "lower_mark_eV": -2.2, "upper_mark_eV": -0.4}, "Tl 6s": {"electrons_per_atom": 1.8, "centre_eV": -5.32, "lower_mark_eV": -6.7, "upper_mark_eV": -1.2}, "Tl 6p": {"electrons_per_atom": 1.2, "centre_eV": -3.12, "lower_mark_eV": -10.8, "upper_mark_eV": -1.0}, "Po 6p": {"electrons_per_atom": 4.3, "centre_eV": -1.82, "lower_mark_eV": -4.4, "upper_mark_eV": -0.7}}, "shares_within_0.3_eV_of_the_valence_band_top_percent": {"Po 6p": 63, "Tl 6s": 19, "Tl 6p": 9, "La 4f": 3, "La 5d": 3, "the rest": 2}, "shares_within_0.3_eV_of_the_conduction_band_bottom_percent": {"Tl 6p": 71, "Po 6p": 8, "La 5d": 5, "Tl 6s": 5, "La 4f": 1, "the rest": 9}, "shares_of_the_highest_filled_state_percent": {"Po 6p": 63, "Tl 6s": 22, "Tl 6p": 10, "La 4f": 4, "the rest": 2}, "shares_of_the_lowest_empty_state_percent": {"Tl 6p": 81, "Po 6p": 4, "Tl 6s": 4, "La 5d": 1, "the rest": 9}}, "structure": {"cell": {"a": 20.908, "b": 4.698, "c": 8.19, "beta": 105.7}, "sites": [["La", "2a", 0, 0, 0], ["Tl", "2c", 0, 0, 0.5], ["Tl", "4i", 0.3003, 0, 0.8831], ["Tl", "4i", 0.3132, 0, 0.3875], ["Po", "4i", 0.1371, 0, 0.3199], ["Po", "4i", 0.4343, 0, 0.1854]], "relaxed_in": "r²SCAN+rVV10", "starting_structure": "a guess, made by putting other elements into another crystal's structure, with its cell estimated from like compounds, by learned potentials and a fit to DFT's volumes"}, "ground_state": {"method": "r²SCAN+rVV10", "program": "our DFT code", "energy_above_hull_meV_per_atom": 65, "magnetic_order": "none"}, "run_times": {"this_property": ["Our DFT code, r²SCAN+rVV10 single point with density of states (10 atoms, 144 k-points, 1,008-point k-mesh for the density of states): 88 s on 16 vCPUs (Intel Xeon)."]}}